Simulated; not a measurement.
{"formula": "Ba4Sr8Ca", "space_group": "R-3m", "property": "surface energy and work function", "of": {"face": "(1 0 -1 13)", "termination": "Ba4Sr8Ca, with Ba4Sr8Ca at 3.43 Å beneath it as cut"}, "method": {"name": "r²SCAN on a slab", "program": "dft", "known_error": "In our r²SCAN tests, work functions were 0.2 eV too low on average and up to 0.7 (37 faces of 16 crystals), and five elements' mean surface energies within 21% of measurement; compounds' are untested."}, "notes": ["The surface stress is rough: in our test on one face of a metal, it went from 0.8 to 1.9 N/m with the mesh and the thickness.", "The cut breaks 12.0 Ba–Sr (4.09 to 4.90 Å), 4.2 Sr–Sr (4.20 to 4.79 Å), 1.8 Sr–Ca (4.09 to 4.18 Å) and 0.5 Ba–Ba (4.24 Å) bonds per nm², for the two new faces together.", "The slab is bare and stoichiometric. A learned potential (PET-OMat) chose its cut and starting positions, from which r²SCAN relaxed it. A reconstruction may have been missed, and no other thickness was tried."], "caution": "Some of these results are doubtful; see the notes after them.", "values": {"surface_energy_J_per_m2": 0.37, "work_function_eV": 2.49, "tensile_surface_stress_averaged_over_directions_N_per_m": -0.1, "outer_atoms_move_out_from_slab_middle_A": {"Sr": {"least": -0.4, "greatest": 0.09}, "Ba": {"least": -0.23, "greatest": 0.21}, "Ca": -0.54}}, "structure": {"cell": {"a": 6.863, "c": 54.643}, "sites": [["Ba", "6c", 0, 0, 0.1529], ["Ba", "6c", 0, 0, 0.3835], ["Sr", "6c", 0, 0, 0.0749], ["Sr", "6c", 0, 0, 0.2318], ["Sr", "6c", 0, 0, 0.3087], ["Sr", "6c", 0, 0, 0.4609], ["Ca", "3a", 0, 0, 0]], "relaxed_in": "r²SCAN", "starting_structure": "a calculated one from the Alexandria database", "slab": {"atoms": 39, "thickness_A": 10.3, "surface_cell": {"a": 6.86, "b": 31.73, "gamma": 96.2}}}, "ground_state": {"method": "r²SCAN", "program": "dft", "energy_above_hull_meV_per_atom": 27, "magnetic_order": "none"}, "notes_on_the_results": {"notes": ["The atoms of so soft a crystal can stay where the learned potential left them, with forces under the limit, so the outer atoms' moves are unsure."]}, "run_times": {"this_property": ["The learned potential PET-OMat, first guess at the structure, which DFT may not use (13 atoms): 8 s on 4 vCPUs (AMD EPYC).", "The learned potential PET-OMat, screening and relaxations of candidate slabs, 3 runs (at most 112 atoms): from 22 s (1 face) to 3.5 min (17 faces) on 16 vCPUs, summing to 4.7 min.", "r²SCAN relaxation in a fixed cell, 4 runs (cell with vacuum, 5 steps): from 11 s (13 atoms, 36 k-points) to 3.0 min (39 atoms, 12 k-points) on 16 vCPUs, summing to 6.8 min.", "r²SCAN single point, 7 runs: from 37 s (26 atoms, 24 k-points, cell with vacuum) to 3.8 min (26 atoms, 160 k-points) on 16 vCPUs, summing to 13 min.", "r²SCAN single point (13 atoms, 64 k-points, cell with vacuum): 66 s on 4 vCPUs (Intel Xeon).", "Together these used 6.6 vCPU-hours.", "These runs were for 4 cuts of its faces together."]}}